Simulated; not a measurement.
{"formula": "BaCaCdAs2", "space_group": "Cmc2_1", "property": "relaxed structure and formation energy", "method": {"name": "r²SCAN+rVV10", "program": "dft"}, "notes": ["A learned potential took the relaxation's first steps, and DFT finished it. No distortion of lower symmetry was looked for, except any that an order of spins or orbitals brings, so the crystal may be unstable against one.", "The hull is built from a list of measured and predicted phases of these elements, in the same method. Most of those were relaxed by a learned potential and then loosely by DFT, which in a few left the potential's cell as it was.", "A label such as As1 counts that element's sites, in the structure's order.", "The formation energy is relative to bcc Ba, fcc Ca, hcp Cd and grey As.", "Our list of phases has no other structure of this formula, so none was compared."], "caution": "Some of these results are doubtful; see the notes after them.", "values": {"formation_energy_eV_per_atom": -1.191, "energy_above_hull_meV_per_atom": 0, "cohesive_energy_eV_per_atom": 3.57, "band_gap_eV": 1.05, "gap_is_direct": false, "least_direct_gap_eV": 1.13, "density_g_per_cm3": 5.22, "volume_Å3_per_atom": 28.0, "magnetic_order": "none", "dimensions_of_bonding": 3, "is_polar": true, "nearest_neighbours_Å": {"Cd–As": 2.69, "Ca–As": 2.95, "Ba–As": 3.27}, "neighbours": {"Ba": "6 As at 3.27 to 3.79 Å and 1 Ca at 3.76 Å [BaAs₆ octahedron, uneven bonds, angles 81 to 100°]", "Ca": "5 As (1 at 2.95, 2 at 3.05 and 2 at 3.07 Å) and 4 Cd (2 at 3.32 and 2 at 3.45 Å)", "Cd": "4 As (2 at 2.69, 1 at 2.79 and 1 at 2.81 Å) and 4 Ca (2 at 3.32 and 2 at 3.45 Å) [CdAs₄ tetrahedron, angles 93 to 114°]", "As1": "2 Cd at 2.69 Å, 1 Ca at 2.95 Å and 4 Ba (2 at 3.27, 1 at 3.39 and 1 at 3.79 Å)", "As2": "2 Cd at 2.79 and 2.81 Å, 4 Ca (2 at 3.05 and 2 at 3.07 Å) and 2 Ba at 3.37 Å"}, "shortest_distances_of_other_pairs_Å": {"Ca–Ca": 3.67, "Ba–Cd": 3.81}, "lowest_mixture_of_other_formulas": [{"formula": "Ba2CdAs2", "space_group": "Cmc2_1", "share_of_atoms": 0.5, "formation_energy_eV_per_atom": -1.164, "structure_is_from": "the Materials Project"}, {"formula": "Ca2CdAs2", "space_group": "Cmc2_1", "share_of_atoms": 0.5, "formation_energy_eV_per_atom": -1.122, "structure_is_from": "the Materials Project"}], "energy_above_that_mixture_meV_per_atom": -49}, "structure": {"cell": {"a": 4.441, "b": 17.772, "c": 7.095}, "sites": [["Ba", "4a", 0, 0.1981, 0], ["Ca", "4a", 0, 0.026, 0.3092], ["Cd", "4a", 0, 0.4051, 0.1398], ["As", "4a", 0, 0.1673, 0.5283], ["As", "4a", 0, 0.4442, 0.5208]], "relaxed_in": "r²SCAN+rVV10", "before_relaxation": {"source": "a calculated one, made by putting other elements into a structure from the Materials Project or the Crystallography Open Database and relaxing it with the learned potential PET-OMat", "space_group": "Cmc2_1", "cell": {"a": 4.513, "b": 17.933, "c": 7.174}, "sites": [["Ba", "4a", 0, 0.1977, 0], ["Ca", "4a", 0, 0.0253, 0.3124], ["Cd", "4a", 0, 0.4058, 0.1381], ["As", "4a", 0, 0.1678, 0.5288], ["As", "4a", 0, 0.4432, 0.5238]]}}, "notes_on_the_results": {"notes": ["Through its 6 As, Ba shares a face with 1 Ca, edges with 6 Ba, 1 Ca and 3 Cd, and corners with 2 Ba (Ba–As–Ba 162°), 7 Ca and 6 Cd. Through its 5 As, Ca shares a face with 1 Ba, edges with 1 Ba, 4 Ca and 4 Cd, and corners with 7 Ba, 4 Ca (Ca–As–Ca 141°) and 2 Cd. Through its 4 As, Cd shares edges with 3 Ba and 4 Ca, and corners with 6 Ba, 2 Ca and 4 Cd (Cd–As–Cd 112 to 122°).", "The relaxed crystal is itself among the listed phases, one built by analogy with a form of BaSrCdAs₂.", "No moments survive from a start with parallel spins.", "The band gap is indirect, from Γ to the zone-boundary point k = (0, 1, 0). The least direct gap lies at Γ. Here k is in the reciprocal axes of the conventional cell.", "At its size, the gap in r²SCAN+rVV10 is typically 20 to 40% too narrow, by our tests, and can be under half the real one."], "on_the_method": {"known_error": "On compounds with a large volume per atom in our tests, it missed measured formation enthalpies by 0.06 eV per atom and volumes by 1.7% on average. Its competing phases and elements may have used any of our builds. Put on one zero, their energies agreed within 0.13 meV per atom in nine of ten, but about one magnetic run in fifty ended in another state."}}, "run_times": {"relaxation_and_ground_state": ["The learned potential PET-MAD, first guess at the structure, which DFT may not use (10 atoms): 10 s on 4 vCPUs (AMD EPYC).", "r²SCAN+rVV10 single point, 2 runs (10 atoms): 20 s (36 k-points, spin-polarised) and 35 s (160 k-points) on 4 vCPUs (Intel Xeon).", "r²SCAN+rVV10 relaxation (10 atoms, 36 k-points, 5 steps): 39 s on 4 vCPUs (Intel Xeon).", "r²SCAN+rVV10 single point with band energies (10 atoms, 36 k-points, bands at 62 k-points): 13 s on 16 vCPUs (Intel Xeon).", "r²SCAN+rVV10 single point with band energies (10 atoms, 36 k-points, bands at 14 k-points): 20 s on 4 vCPUs (Intel Xeon).", "Together these used 12 vCPU-minutes."]}}